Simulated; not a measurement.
{"material": "amorphous Sb₂₄Si₁₃Te₆₃", "family": "selector and phase-change alloys", "design": {"base": "Te", "second": "Sb", "second_percent": 24, "third": "Si", "third_percent": 13, "fourth": null, "fourth_percent": 0}, "nominal_atomic_percent": {"Sb": 24.0, "Si": 13.0, "Te": 63.0}, "method": "One cell of this glass, which learned potentials quenched from the melt and DFT then relaxed. One cell's values scatter about the glass's. The melts were cooled under a load, which was chosen to bring six trial glasses near their measured densities. So fast a quench leaves more disorder than a real glass has, and the composition may really crystallise or unmix. VASP then calculated the cells in r²SCAN+rVV10 at one k-point, without spin. A cell counts as relaxed if no force is over 0.15 eV/Å. A learned potential proposes how the ions follow a strain or a field, and directions in which it slides are pinned. That can leave one cell's modulus a fifth too high. The moduli are Voigt's averages, an upper bound. Neighbours are counted within 0.4 Å of the sum of their covalent radii but not across four-membered rings, and their means are over the atoms. The mean bond length averages each kind of bond's median. The formation energy is from the elements' crystals and molecules, whose runs had their own cutoff and k-meshes, with no correction. The electrons' responses are plain r²SCAN's. The spectrum is of independent electrons on a finer mesh, with the empty bands raised by HSE06's shift. Tauc's line is fitted where α is 100,000 to 400,000 per cm. The index is at 1550 nm, from that spectrum alone. The index leaves out the defects' absorption, below the Tauc gap or under 0.25 eV in r²SCAN. A nearly gapless cell's index can be a fifth from the others'.", "check_against_measurements": {"summary": "Against measurements on chalcogenide films and glasses, this method's mean error, and its root-mean-square error in a change, were: density 3% low and 4% (32 cases, and 1 with no value); Young's modulus 14% low and 20% (32 cases); index 7% high and 11% (18 cases); dielectric constant κ 4% high and 24% (8 cases, and 2 with no value); Tauc gap 22% low and 29% (27 cases). Over amorphous materials of all sorts, they were 1% high and 2% for 50 bond lengths, and 1% high and 13% for 53 coordination numbers. Between like materials the Tauc gap did no better than predicting no change. There were too few cases to judge dielectric constant κ. No formation energy or thermal conductivity was compared.", "properties": {"density": {"bar": "met", "least_change_taken_as_resolved": "10%"}, "Young's modulus": {"bar": "missed, with an error in a change of 20%, against a bar of 13% and 44% for predicting no change", "least_change_taken_as_resolved": "22%"}, "refractive index": {"bar": "missed, with an error in a change of 11%, against a bar of 3.5% and 22% for predicting no change", "least_change_taken_as_resolved": "13%"}, "mean bond length": {"bar": "missed, with an error in a change of 2.7% among films, against a bar of 2% and 22% for predicting no change", "least_change_taken_as_resolved": "4%"}, "mean coordination number": {"bar": "missed, with an error in a change of 13% (15% among films), against a bar of 10% and 69% for predicting no change", "least_change_taken_as_resolved": "17%"}}, "failed": {"Tauc gap, between like materials": "an error in a change of 29%, against a bar of 9% and 24% for predicting no change"}}, "atoms_in_the_cell": {"Sb": 24, "Si": 13, "Te": 63}, "density_g_per_cm3": 5.271, "youngs_modulus_gpa": 20.874, "mean_coordination": 2.66, "mean_bond_length_angstrom": 2.752, "formation_energy_ev_per_atom": 0.006, "refractive_index": 4.017, "tauc_gap_ev": 0.927, "bulk_modulus_gpa": 16.529, "shear_modulus_gpa": 8.094, "hse06_gap_between_levels_at_gamma_ev": 0.792, "failures": ["It gave no response to a field. The electrons didn't reach self-consistency."], "structure_from_the_learned_potential": {"cubic_cell_side_angstrom": 15.117, "positions_angstrom": {"Sb": [[0.462, 7.893, 2.811], [6.055, 5.293, 9.484], [6.211, 1.357, 9.87], [12.792, 13.435, 12.279], [10.292, 11.147, 14.278], [6.781, 13.388, 7.557], [12.126, 0.68, 5.204], [12.575, 8.423, 5.67], [3.842, 9.529, 3.675], [7.363, 11.237, 1.435], [12.802, 2.61, 12.194], [2.569, 5.208, 6.686], [12.817, 5.646, 9.178], [0.085, 14.348, 0.691], [13.655, 9.901, 1.973], [6.412, 3.085, 13.186], [7.093, 13.408, 3.455], [11.988, 5.696, 15.069], [10.322, 4.61, 5.418], [8.186, 13.707, 11.8], [0.463, 11.389, 4.95], [2.941, 14.245, 7.161], [15.009, 14.352, 7.196], [2.245, 10.55, 9.072]], "Si": [[2.245, 2.373, 0.065], [6.024, 10.354, 12.617], [6.505, 6.829, 11.584], [3.995, 3.04, 6.729], [9.561, 8.158, 7.491], [9.476, 4.132, 1.868], [8.139, 1.354, 2.062], [14.156, 2.246, 8.871], [3.344, 11.001, 0.517], [2.957, 4.052, 3.117], [6.718, 10.157, 5.934], [0.043, 8.407, 11.427], [0.262, 3.455, 0.609]], "Te": [[12.837, 7.224, 2.761], [0.862, 11.466, 0.169], [12.817, 11.25, 4.336], [0.658, 8.221, 5.557], [12.963, 5.448, 6.312], [3.859, 12.183, 2.715], [0.414, 4.261, 2.986], [8.807, 7.854, 11.362], [1.856, 1.801, 12.741], [7.162, 8.781, 7.975], [4.412, 3.636, 11.11], [14.939, 11.409, 7.77], [8.473, 13.251, 14.759], [14.86, 5.032, 13.736], [13.449, 1.934, 0.276], [4.427, 11.071, 6.292], [7.857, 9.163, 13.905], [9.566, 6.001, 8.803], [3.791, 6.837, 8.577], [10.077, 2.032, 6.522], [11.765, 2.875, 9.435], [7.561, 3.483, 3.363], [9.259, 2.404, 0.026], [8.24, 3.029, 11.039], [0.314, 4.305, 9.511], [1.306, 14.23, 13.258], [3.95, 4.096, 0.76], [0.357, 14.172, 4.295], [12.643, 8.314, 11.563], [10.696, 11.828, 11.281], [3.476, 1.975, 4.479], [14.768, 0.169, 10.064], [0.22, 7.771, 9.045], [9.619, 14.705, 3.086], [4.577, 12.099, 13.703], [1.281, 7.329, 13.385], [6.279, 0.355, 5.709], [4.07, 5.943, 4.321], [12.091, 13.773, 7.091], [3.916, 8.607, 0.827], [2.851, 1.595, 8.47], [11.645, 3.581, 3.098], [8.588, 11.89, 5.883], [2.517, 0.422, 1.573], [6.988, 11.474, 10.603], [6.508, 5.84, 13.871], [1.064, 10.71, 11.64], [8.674, 14.848, 9.047], [4.602, 8.546, 11.594], [6.055, 0.154, 1.443], [9.472, 6.506, 1.21], [9.962, 10.498, 2.068], [5.668, 0.016, 12.317], [9.756, 8.03, 4.997], [3.215, 13.173, 9.711], [6.62, 8.943, 3.714], [11.546, 9.528, 8.192], [10.914, 4.701, 12.627], [12.54, 12.783, 15.03], [12.372, 8.404, 14.269], [6.511, 3.0, 7.068], [10.977, 0.467, 12.308], [14.482, 2.089, 6.353]]}}, "structure_relaxed_by_dft": {"cubic_cell_side_angstrom": 15.28, "positions_angstrom": {"Sb": [[0.341, 7.873, 2.982], [6.208, 5.176, 9.902], [6.29, 1.269, 10.179], [12.894, 13.625, 12.429], [10.557, 11.207, 14.546], [6.892, 13.572, 7.726], [12.182, 0.709, 5.299], [12.548, 8.454, 5.817], [3.845, 9.764, 3.698], [7.419, 11.404, 1.403], [13.086, 2.648, 12.364], [2.343, 5.292, 6.558], [12.49, 5.619, 9.081], [0.067, 14.489, 0.647], [13.781, 10.011, 2.119], [6.361, 3.147, 13.485], [6.98, 13.576, 3.411], [12.411, 5.818, 0.01], [10.308, 4.593, 5.293], [8.573, 13.638, 11.879], [0.451, 11.465, 5.111], [3.031, 14.645, 7.291], [15.152, 14.62, 7.271], [2.464, 10.925, 9.227]], "Si": [[2.273, 2.32, 0.021], [6.059, 10.487, 12.802], [6.585, 6.872, 11.879], [3.905, 3.191, 6.713], [9.478, 8.075, 7.524], [9.624, 4.172, 1.692], [8.203, 1.368, 2.021], [14.228, 2.4, 8.945], [3.307, 11.201, 0.502], [2.86, 4.124, 3.09], [6.748, 10.347, 6.039], [0.775, 8.371, 11.675], [0.3, 3.471, 0.416]], "Te": [[12.828, 7.361, 2.878], [0.834, 11.551, 0.138], [12.952, 11.315, 4.529], [0.479, 8.226, 5.73], [12.93, 5.393, 6.263], [3.849, 12.402, 2.712], [0.318, 4.247, 2.83], [8.819, 8.015, 11.696], [1.898, 1.699, 12.86], [7.09, 8.777, 7.998], [4.353, 3.583, 11.398], [15.245, 11.639, 7.976], [8.66, 13.32, 14.866], [15.204, 5.068, 13.712], [13.653, 1.881, 0.14], [4.523, 11.445, 6.349], [7.915, 9.289, 14.099], [9.426, 5.808, 8.652], [3.543, 6.93, 8.527], [10.071, 2.086, 6.526], [11.811, 2.88, 9.59], [7.66, 3.611, 3.185], [9.385, 2.325, 15.236], [8.118, 3.331, 11.173], [0.103, 4.547, 9.452], [1.373, 14.296, 13.445], [3.941, 4.102, 0.777], [0.337, 14.245, 4.417], [13.556, 7.97, 11.738], [11.004, 11.798, 11.415], [3.237, 2.062, 4.538], [14.97, 0.376, 10.175], [0.984, 7.976, 9.127], [9.558, 14.849, 3.19], [4.601, 12.245, 13.845], [2.148, 6.841, 13.171], [6.146, 0.334, 5.81], [3.921, 6.081, 4.273], [12.316, 14.063, 7.361], [3.862, 8.803, 0.91], [2.718, 1.845, 8.503], [11.736, 3.573, 3.01], [8.651, 12.064, 6.041], [2.47, 0.422, 1.623], [6.98, 11.571, 10.747], [6.427, 5.904, 14.172], [1.235, 10.863, 11.808], [8.805, 15.092, 9.164], [4.679, 8.621, 11.692], [6.087, 0.18, 1.435], [9.748, 6.545, 0.956], [9.994, 10.557, 2.083], [6.148, 15.278, 12.638], [9.779, 8.067, 5.031], [3.294, 13.634, 9.851], [6.608, 9.212, 3.752], [11.443, 9.339, 8.438], [11.193, 4.709, 12.945], [12.595, 13.102, 15.234], [12.991, 8.503, 14.386], [6.435, 2.905, 7.038], [11.113, 0.546, 12.345], [14.527, 2.134, 6.41]]}}, "run_times": ["melt and quench on a learned NEP in LAMMPS, and an anneal on PET-MAD-S 1.6, 6 runs (100 atoms): 1,129 to 1,347 s each on 4 vCPUs (AMD EPYC).", "r²SCAN+rVV10 relaxation in VASP, 6 runs (100 atoms): 688 to 3,486 s each on 16 vCPUs (AMD EPYC, Intel Xeon).", "r²SCAN response to a field in VASP, 2 runs (100 atoms): 1,478 to 5,307 s each on 16 vCPUs (Intel Xeon).", "r²SCAN+rVV10 force constants in VASP, 2 runs (100 atoms): 516 to 671 s each on 16 vCPUs (Intel Xeon).", "r²SCAN+rVV10 elastic constants in VASP, 6 runs (100 atoms): 893 to 1,357 s each on 16 vCPUs (AMD EPYC, Intel Xeon).", "HSE06 levels in VASP, 4 runs (100 atoms): 194 to 293 s each on 16 vCPUs (AMD EPYC, Intel Xeon).", "r²SCAN optical spectrum in VASP, 4 runs (100 atoms): 605 to 1,374 s each on 16 vCPUs (AMD EPYC).", "r²SCAN response to a field in VASP, with no result, 2 runs: 8,704 to 9,411 s each on 16 vCPUs (AMD EPYC)."]}